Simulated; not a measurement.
{"formula": "CuNiCrO4", "space_group": "Imma", "property": "plasma frequency and Fermi velocity", "method": {"name": "r²SCAN+U (U = 3 eV on Cu, 2.4 eV on Ni and 1 eV on Cr)", "program": "The DFT code and BoltzTraP2 26.3.1", "known_error": "In our tests on 28 metals, its plasma frequencies missed the measured ones by 13% in the median and were mostly too high, most of all in the magnets Fe and FeSn, at 1.7 and 2.6 times the measured."}, "notes": ["BoltzTraP2 interpolated the bands from 621 irreducible k-points. The sums over the Fermi surface are at 300 K, without spin–orbit coupling. The plasma frequency is Drude's, unscreened. All electrons are taken to have one mean free path λ, which isn't calculated. Correlations that make electrons heavier are left out.", "These figures depend on the U, and this method can leave a real Mott insulator metallic.", "These are the figures of the magnetic order that is given, and can change much with that order.", "The remaining notes are on the crystal's structure and ground state.", "r²SCAN+U can choose the wrong magnetic order, or give one to a crystal that really has none."], "caution": "The crystal's structure or ground state is in some doubt; see the notes after the results.", "values": {"plasma_frequency_eV": 1.5, "rms_fermi_velocity_1e5_m_per_s": 1.66, "resistivity_times_mean_free_path_1e-16_ohm_m2": 41.0, "lowest_plasma_frequency_eV": 0.83, "highest_plasma_frequency_eV": 1.97, "resistivity_times_mean_free_path_along_best_axis_1e-16_ohm_m2": 28.0, "resistivity_times_mean_free_path_along_worst_axis_1e-16_ohm_m2": 107, "spin_polarisation_of_current_percent": 100}, "structure": {"cell": {"a": 5.893, "b": 5.961, "c": 7.961}, "sites": [["Cu", "4e", 0, 0.25, 0.632], ["Ni", "4a", 0, 0, 0], ["Cr", "4c", 0.25, 0.25, 0.25], ["O", "8h", 0, 0.0339, 0.2574], ["O", "8i", 0.2187, 0.25, 0.0084]], "relaxed_in": "r²SCAN+U (U = 3 eV on Cu, 2.4 eV on Ni and 1 eV on Cr)", "starting_structure": "a calculated one from the Alexandria database"}, "ground_state": {"method": "r²SCAN+U", "program": "dft", "energy_above_hull_meV_per_atom": 46, "magnetic_order": "ferrimagnetic"}, "notes_on_the_results": {"notes": ["The plasma frequency is 1.97 eV along a, 1.49 along b and 0.83 along c, with a root mean square of 1.50.", "The resistivity times λ is 28.0 × 10⁻¹⁶ Ω m² along a, 35.7 along b and 107 along c, with a harmonic mean of 41.0.", "The mean plasma frequency is 1.50 eV for the majority spin and 0.00 eV for the minority spin, which add in squares. In these sums the two spins have 0.31 and 0.00 states per eV and atom. With one relaxation time, the current's spin polarisation is 100%, in favour of the majority spin.", "The remaining notes are on the crystal's structure and ground state.", "The crystal comes out as a metal with its U, which suits insulators: a U favours moments, and an order of charges or orbitals that would open a gap can be missed."]}, "run_times": {"this_property": ["r²SCAN+U single point with band energies, 6 runs (14 atoms, 9×9×9 k-mesh, spin-polarised): from 26 s (bands at 95 k-points) to 53 s (bands at 311 k-points) on 16 vCPUs, summing to 3.5 min.", "BoltzTraP2, band interpolation and Boltzmann transport, 3 runs (14 atoms, 7 bands): from 5 s (95 irreducible k-points) to 5 s (621 irreducible k-points) on 4 vCPUs (AMD EPYC), summing to 15 s.", "Together these used 58 vCPU-minutes."]}}